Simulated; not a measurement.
{"formula": "CsAu5Ga9", "space_group": "P6_3/mmc", "property": "relaxed structure and formation energy", "method": {"name": "r²SCAN", "program": "our DFT code", "known_error": "On alloys and other crystals with few anions or none in our tests, it missed measured formation enthalpies by 0.05 eV per atom and volumes by 1.5% on average. Its competing phases and elements may have used any of our builds. Put on one zero, their energies agreed within 0.13 meV per atom in nine of ten, but about one magnetic run in fifty ended in another state."}, "notes": ["A learned potential took the relaxation's first steps, and DFT finished it. No distortion of lower symmetry was looked for, except any that an order of spins or orbitals brings, so the crystal may be unstable against one.", "The values with spin–orbit coupling rest on a further run, with no atom moved. All the others leave it out. In our tests on six compounds, our DFT code and VASP differed by 0.01 eV per atom on average in the coupling's effect on the formation energy.", "The hull is built from a list of measured and predicted phases of these elements, in the same method. Most of those were relaxed by a learned potential and then loosely by DFT, which in a few left the potential's cell as it was.", "In our tests the cohesive energies of 22 transition metals missed by 0.4 eV per atom on average, and a compound carries its elements' errors in proportion.", "The states at the Fermi level are averaged over about 0.1 eV.", "A label such as Au1 counts that element's sites, in the structure's order.", "The formation energy is relative to bcc Cs, fcc Au and α-Ga.", "Our list of phases has no other structure of this formula, so none was compared."], "structure": {"cell": {"a": 7.669, "c": 12.269}, "sites": [["Cs", "2a", 0, 0, 0], ["Au", "4f", "1/3", "2/3", 0.0865], ["Au", "6h", 0.8092, 0.6184, 0.25], ["Ga", "6h", 0.1937, 0.3874, 0.25], ["Ga", "12k", 0.4613, 0.9226, 0.5959]], "relaxed_in": "r²SCAN", "before_relaxation": {"source": "a calculated one from the Materials Project", "space_group": "P6_3/mmc", "cell": {"a": 7.828, "c": 12.419}, "sites": [["Cs", "2a", 0, 0, 0], ["Au", "4f", "1/3", "2/3", 0.0833], ["Au", "6h", 0.8097, 0.6194, 0.25], ["Ga", "6h", 0.1942, 0.3884, 0.25], ["Ga", "12k", 0.4614, 0.9228, 0.5978]]}}, "values": {"formation_energy_eV_per_atom": -0.257, "energy_above_hull_meV_per_atom": 0, "cohesive_energy_eV_per_atom": 3.15, "band_gap_eV": 0.0, "states_at_fermi_level_per_eV_per_atom": 0.34, "unenhanced_sommerfeld_coefficient_mJ_per_K2_per_mol_of_atoms": 0.79, "density_g_per_cm3": 9.28, "volume_Å3_per_atom": 20.83, "magnetic_order": "none", "formation_energy_with_spin_orbit_eV_per_atom": -0.275, "band_gap_with_spin_orbit_eV": 0.0, "states_at_fermi_level_with_spin_orbit_per_eV_per_atom": 0.32, "dimensions_of_bonding": 3, "is_polar": false, "nearest_neighbours_Å": {"Au–Ga": 2.55, "Ga–Ga": 2.57, "Cs–Au": 3.98}, "neighbours": {"Cs": "6 Au at 3.98 Å and 18 Ga (6 at 4.00 and 12 at 4.04 Å)", "Au1": "9 Ga (6 at 2.73 and 3 at 2.81 Å)", "Au2": "6 Ga (2 at 2.55 and 4 at 2.61 Å), 2 Au at 3.28 Å and 2 Cs at 3.98 Å", "Ga1": "4 Au (2 at 2.55 and 2 at 2.73 Å), 6 Ga (4 at 3.06 and 2 at 3.21 Å) and 2 Cs at 4.00 Å", "Ga2": "5 Ga (1 at 2.57, 2 at 2.95 and 2 at 3.06 Å), 4 Au (2 at 2.61, 1 at 2.73 and 1 at 2.81 Å) and 2 Cs at 4.04 Å [1 more Ga at 3.78 Å]"}, "lowest_mixture_of_other_formulas": [{"formula": "AuGa2", "space_group": "Fm-3m", "share_of_atoms": 0.543, "formation_energy_eV_per_atom": -0.225, "structure_is_from": "the Materials Project"}, {"formula": "CsAu4Ga4", "space_group": "I4/m", "share_of_atoms": 0.343, "formation_energy_eV_per_atom": -0.319, "structure_is_from": "Alexandria"}, {"formula": "CsGa3", "space_group": "I-4m2", "share_of_atoms": 0.114, "formation_energy_eV_per_atom": -0.226, "structure_is_from": "the Materials Project"}], "energy_above_that_mixture_meV_per_atom": 0}, "notes_on_the_results": {"notes": ["The relaxed crystal is itself among the listed phases, one from the Materials Project, and the Materials Project or the COD lists a sample in its space group.", "No lower state came from starting with parallel spins."]}, "run_times": {"relaxation_and_ground_state": ["Our DFT code, r²SCAN single point, 2 runs (30 atoms): 38 s (75 k-points, light settings) and 49 s (18 k-points, spin-polarised) on 4 vCPUs (Intel Xeon).", "Our DFT code, r²SCAN single point, 3 runs (30 atoms): from 9 s (75 k-points, spin-polarised, light settings) to 12 s (196 k-points) on 16 vCPUs (AMD EPYC), summing to 30 s.", "Our DFT code, r²SCAN relaxation (30 atoms, 75 k-points, 5 steps): 9 s on 16 vCPUs (AMD EPYC).", "Our DFT code, r²SCAN single point with band energies (30 atoms, 100 k-points, bands at 60 k-points): 92 s on 16 vCPUs (Intel Xeon).", "Our DFT code, r²SCAN single point with density of states (30 atoms, 48 k-points, 384-point k-mesh for the density of states): 15 s on 16 vCPUs (Intel Xeon).", "Our DFT code, r²SCAN+SOC single point with density of states (30 atoms, 48 k-points, 384-point k-mesh for the density of states): 97 s on 16 vCPUs (Intel Xeon).", "Together these used 71 vCPU-minutes."]}}